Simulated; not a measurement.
{"formula": "BaAg3", "space_group": "R-3m", "property": "electric field gradients and quadrupole couplings", "method": {"name": "r²SCAN", "program": "dft", "known_error": "In our tests on 74 crystals, 83 quadrupole couplings of various elements lay typically 10% from the measured ones, and within 25% four times in five, though small ones can be far off."}, "notes": ["The gradients are for atoms at rest. Vzz is the tensor's principal value of largest size. A coupling is the size of eQVzz/h, for the isotope's tabulated quadrupole moment Q (Stone, IAEA, INDC(NDS)-0833, 2021). A site's number counts its element's sites in the structure's order."], "caution": "Some of these results are doubtful; see the notes after them.", "structure": {"cell": {"a": 4.766, "c": 16.696}, "sites": [["Ba", "3a", 0, 0, 0], ["Ag", "3b", 0, 0, 0.5], ["Ag", "6c", 0, 0, 0.1992]], "relaxed_in": "r²SCAN", "starting_structure": "a calculated one from the Alexandria database"}, "values": {"sites": {"Ba": {"Vzz_1e21_V_per_m2": -6.34, "asymmetry": 0.0, "Vzz_axis": "along c (towards a neighbouring Ag)", "isotope": "137Ba", "quadrupole_coupling_size_MHz": 36.2, "highest_NQR_line_MHz": 18.1}, "Ag1": {"Vzz_1e21_V_per_m2": 9.72, "asymmetry": 0.0}, "Ag2": {"Vzz_1e21_V_per_m2": 10.6, "asymmetry": 0.0}}}, "ground_state": {"method": "r²SCAN", "program": "dft", "energy_above_hull_meV_per_atom": 28, "magnetic_order": "none"}, "notes_on_the_results": {"notes": ["At Ag1 and Ag2, a coarser mesh of k-points may change the gradient by up to a quarter, or by 0.04 × 10²¹ V/m² where it is small."]}, "run_times": {"this_property": ["r²SCAN single point with electric field gradients, 2 runs (4 atoms): 12 s (4,500 k-points) and 23 s (11,664 k-points) on 16 vCPUs (AMD EPYC)."]}}